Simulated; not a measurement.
{"material": "amorphous Hf₅₉Y₂₇Al₉La₅ oxynitride with 12% N", "family": "amorphous high-κ oxides", "design": {"base": "Hf", "second": "Al", "second_percent": 9, "third": "Y", "third_percent": 27, "fourth": "La", "fourth_percent": 5, "nitrogen": 12}, "nominal_atomic_percent": {"Al": 3.34, "Hf": 21.91, "La": 1.86, "N": 7.54, "O": 55.33, "Y": 10.02}, "method": "One cell of this glass, which learned potentials quenched from the melt and DFT then relaxed. One cell's values scatter about the glass's. Springs kept the hot anions from pairing. So fast a quench leaves more disorder than a real glass has, and the composition may really crystallise or unmix. VASP then calculated the cells in r²SCAN+rVV10 at one k-point, without spin. A cell counts as relaxed if no force is over 0.15 eV/Å. A learned potential proposes how the ions follow a strain or a field, and directions in which it slides are pinned. That can leave one cell's modulus a fifth too high. The moduli are Voigt's averages, an upper bound. Neighbours are counted within 1.32 times the cation's usual distance to its three nearest anions, and their means are over the cations. The mean bond length averages each kind of bond's median. The formation energy is from the elements' crystals and molecules, whose runs had their own cutoff and k-meshes, with no correction. The electrons' responses are plain r²SCAN's. The spectrum is of independent electrons on a finer mesh, with the empty bands raised by HSE06's shift. Tauc's line is fitted where α is 30,000 to 200,000 per cm, and no gap is given where it ends well below the cells' lowest transitions. The index is at 633 nm, from ε∞ in a finite field, with that spectrum's dispersion.", "check_against_measurements": {"summary": "Against measurements on dense films and bulk glasses of oxides and oxynitrides, this method's mean error, and its root-mean-square error in a change, were: density 1% low and 5% (45 cases); Young's modulus 18% low and 21% (29 cases); index 1% high and 3% (34 cases); dielectric constant κ 3% low and 37% (76 cases); Tauc gap 13% low and 23% (31 cases, and 1 with no value). Over amorphous materials of all sorts, they were 1% high and 2% for 50 bond lengths, and 1% high and 13% for 53 coordination numbers. No formation energy or thermal conductivity was compared.", "properties": {"density": {"bar": "met", "least_change_taken_as_resolved": "12%"}, "Young's modulus": {"bar": "missed, with an error in a change of 21% (23% among films), against a bar of 11% and 64% for predicting no change", "least_change_taken_as_resolved": "26%"}, "refractive index": {"bar": "missed, with an error in a change of 4.1% among films, against a bar of 3.5% and 19% for predicting no change", "least_change_taken_as_resolved": "7%"}, "dielectric constant κ": {"bar": "missed, with an error in a change of 37% (45% among films), against a bar of 15% and 90% for predicting no change", "least_change_taken_as_resolved": "57%"}, "Tauc gap": {"bar": "missed, with an error in a change of 23%, against a bar of 9% and 39% for predicting no change", "least_change_taken_as_resolved": "26%"}, "mean bond length": {"bar": "missed, with an error in a change of 2.7% among films, against a bar of 2% and 22% for predicting no change", "least_change_taken_as_resolved": "4%"}, "mean coordination number": {"bar": "missed, with an error in a change of 13% (15% among films), against a bar of 10% and 69% for predicting no change", "least_change_taken_as_resolved": "17%"}}}, "atoms_in_the_cell": {"Al": 4, "Hf": 22, "La": 2, "N": 8, "O": 56, "Y": 10}, "density_g_per_cm3": 7.894, "youngs_modulus_gpa": 150.588, "mean_coordination": 6.184, "mean_bond_length_angstrom": 2.163, "formation_energy_ev_per_atom": -3.457, "bulk_modulus_gpa": 129.892, "shear_modulus_gpa": 57.618, "failures": [], "structure_from_the_learned_potential": {"cubic_cell_side_angstrom": 10.944, "positions_angstrom": {"Al": [[8.166, 8.668, 5.719], [2.525, 8.972, 4.61], [0.718, 4.404, 10.3], [7.631, 6.748, 7.986]], "Hf": [[1.441, 2.505, 1.918], [3.136, 6.45, 9.762], [10.503, 7.991, 3.712], [1.089, 6.588, 1.432], [6.905, 3.525, 6.028], [7.421, 9.265, 2.717], [3.665, 4.728, 1.771], [0.866, 0.456, 4.287], [7.049, 6.165, 3.205], [6.084, 2.82, 2.953], [4.895, 8.068, 7.303], [4.338, 7.911, 2.162], [2.894, 9.89, 9.873], [3.355, 2.582, 9.979], [5.958, 8.153, 10.47], [2.001, 0.738, 7.306], [8.997, 3.815, 0.659], [3.399, 2.591, 4.703], [5.339, 1.193, 7.846], [1.931, 5.612, 4.543], [2.332, 4.585, 7.477], [8.434, 9.82, 9.084]], "La": [[0.566, 7.785, 7.23], [9.768, 4.199, 4.286]], "N": [[2.85, 6.619, 2.703], [3.739, 2.684, 1.143], [3.74, 4.489, 9.302], [2.311, 3.939, 3.204], [0.631, 5.09, 6.189], [10.481, 7.844, 1.592], [3.498, 0.69, 8.965], [6.976, 7.795, 1.278]], "O": [[5.564, 4.849, 2.494], [5.536, 2.18, 9.754], [10.141, 3.576, 9.651], [5.432, 10.036, 7.351], [6.801, 0.164, 1.985], [1.098, 5.521, 8.954], [9.969, 1.023, 4.643], [9.439, 6.789, 7.797], [1.613, 1.945, 5.542], [3.981, 8.599, 5.653], [9.974, 8.54, 5.577], [5.321, 3.48, 4.725], [2.453, 1.266, 3.244], [8.958, 3.172, 6.364], [8.395, 7.662, 3.875], [10.609, 5.339, 0.465], [4.156, 8.408, 9.246], [9.266, 9.939, 2.592], [6.901, 7.687, 6.617], [7.496, 4.972, 7.586], [4.498, 9.379, 0.683], [8.498, 5.285, 2.127], [3.694, 9.565, 3.307], [3.222, 4.466, 5.689], [1.974, 2.73, 8.204], [3.096, 6.693, 7.671], [7.755, 2.579, 3.954], [7.578, 5.123, 4.792], [0.19, 6.03, 3.407], [8.526, 9.756, 7.155], [1.301, 2.706, 10.8], [5.879, 6.717, 8.798], [5.526, 3.226, 7.462], [0.244, 0.857, 2.278], [1.882, 10.287, 5.689], [7.244, 9.858, 4.7], [10.933, 0.888, 7.61], [10.067, 10.102, 10.184], [10.417, 3.252, 2.243], [2.164, 5.136, 0.364], [1.012, 9.464, 3.424], [9.181, 1.704, 0.441], [4.529, 6.616, 0.4], [3.958, 1.221, 6.289], [2.125, 10.862, 0.517], [1.631, 9.759, 8.374], [6.751, 1.339, 6.318], [5.749, 7.751, 3.527], [6.654, 10.055, 10.046], [7.196, 2.923, 1.262], [8.314, 0.942, 8.906], [1.51, 7.581, 5.051], [7.906, 7.864, 9.534], [7.905, 4.996, 10.4], [4.904, 1.292, 3.623], [1.927, 7.844, 10.872]], "Y": [[7.083, 1.135, 10.873], [0.214, 9.864, 1.167], [8.995, 1.207, 2.663], [10.543, 1.385, 9.668], [8.935, 0.935, 6.554], [9.83, 4.668, 7.737], [6.036, 4.45, 9.219], [5.23, 10.528, 5.148], [8.857, 6.861, 0.387], [3.955, 0.311, 1.849]]}}, "structure_relaxed_by_dft": {"cubic_cell_side_angstrom": 10.931, "positions_angstrom": {"Al": [[8.151, 8.651, 5.703], [2.53, 8.951, 4.599], [0.723, 4.406, 10.291], [7.608, 6.74, 7.989]], "Hf": [[1.462, 2.494, 1.91], [3.129, 6.446, 9.738], [10.503, 7.983, 3.718], [1.075, 6.58, 1.425], [6.902, 3.513, 6.015], [7.413, 9.26, 2.713], [3.682, 4.741, 1.735], [0.874, 0.45, 4.278], [7.045, 6.164, 3.206], [6.074, 2.824, 2.966], [4.886, 8.037, 7.28], [4.345, 7.906, 2.161], [2.893, 9.863, 9.888], [3.344, 2.561, 9.969], [5.933, 8.154, 10.451], [2.015, 0.706, 7.296], [9.005, 3.814, 0.669], [3.393, 2.573, 4.706], [5.347, 1.176, 7.848], [1.948, 5.603, 4.536], [2.325, 4.56, 7.476], [8.397, 9.826, 9.065]], "La": [[0.565, 7.78, 7.228], [9.77, 4.215, 4.295]], "N": [[2.859, 6.616, 2.698], [3.743, 2.686, 1.151], [3.728, 4.478, 9.291], [2.325, 3.939, 3.196], [0.619, 5.101, 6.172], [10.458, 7.839, 1.591], [3.504, 0.667, 8.952], [6.945, 7.785, 1.279]], "O": [[5.571, 4.848, 2.487], [5.52, 2.177, 9.758], [10.139, 3.568, 9.652], [5.424, 10.005, 7.341], [6.736, 0.158, 1.986], [1.097, 5.511, 8.937], [9.965, 1.027, 4.634], [9.423, 6.794, 7.857], [1.607, 1.931, 5.54], [3.984, 8.567, 5.626], [9.957, 8.527, 5.577], [5.308, 3.499, 4.726], [2.463, 1.261, 3.249], [8.952, 3.162, 6.377], [8.391, 7.665, 3.869], [10.6, 5.339, 0.461], [4.139, 8.38, 9.22], [9.254, 9.943, 2.569], [6.897, 7.666, 6.604], [7.479, 4.972, 7.566], [4.452, 9.366, 0.655], [8.492, 5.298, 2.114], [3.695, 9.553, 3.297], [3.207, 4.438, 5.694], [1.97, 2.7, 8.206], [3.09, 6.668, 7.645], [7.74, 2.577, 3.978], [7.581, 5.116, 4.79], [0.213, 6.029, 3.389], [8.5, 9.74, 7.14], [1.303, 2.722, 10.787], [5.86, 6.699, 8.786], [5.524, 3.201, 7.457], [0.244, 0.861, 2.285], [1.906, 10.264, 5.678], [7.256, 9.859, 4.689], [10.923, 0.858, 7.59], [10.027, 10.093, 10.171], [10.41, 3.255, 2.248], [2.159, 5.141, 0.351], [1.018, 9.457, 3.416], [9.188, 1.699, 0.438], [4.514, 6.596, 0.4], [3.956, 1.21, 6.287], [2.119, 10.915, 0.509], [1.634, 9.737, 8.371], [6.732, 1.322, 6.295], [5.752, 7.749, 3.54], [6.613, 10.068, 10.028], [7.221, 2.916, 1.293], [8.29, 0.955, 8.887], [1.497, 7.575, 5.036], [7.856, 7.879, 9.52], [7.914, 4.99, 10.363], [4.897, 1.301, 3.645], [1.917, 7.856, 10.859]], "Y": [[7.084, 1.144, 10.863], [0.21, 9.866, 1.158], [8.985, 1.218, 2.666], [10.546, 1.382, 9.644], [8.928, 0.932, 6.53], [9.807, 4.666, 7.752], [6.028, 4.43, 9.209], [5.233, 10.519, 5.149], [8.84, 6.858, 0.371], [3.976, 0.315, 1.852]]}}, "run_times": ["melt and quench on the learned potential PET-MAD-S 1.6 (with VASP's single points, to correct its pressure), 6 runs (97 to 102 atoms): 9,643 to 15,105 s each on 4 vCPUs (AMD EPYC).", "r²SCAN+rVV10 relaxation in VASP, 6 runs (97 to 102 atoms): 515 to 1,699 s each on 16 vCPUs (AMD EPYC).", "r²SCAN response to a field in VASP, 4 runs (97 to 102 atoms): 1,265 to 4,126 s each on 16 vCPUs (AMD EPYC, Intel Xeon).", "r²SCAN+rVV10 force constants in VASP, 4 runs (97 to 102 atoms): 705 to 2,020 s each on 16 vCPUs (AMD EPYC).", "r²SCAN+rVV10 elastic constants in VASP, 6 runs (97 to 102 atoms): 1,229 to 3,294 s each on 16 vCPUs (AMD EPYC).", "HSE06 levels in VASP, 4 runs (97 to 102 atoms): 317 to 450 s each on 16 vCPUs (AMD EPYC).", "r²SCAN optical spectrum in VASP, 4 runs (97 to 102 atoms): 793 to 1,290 s each on 16 vCPUs (AMD EPYC, Intel Xeon)."]}